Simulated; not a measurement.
{"formula": "YAg3Se3", "space_group": "R-3", "property": "large polarons", "method": {"name": "r²SCAN, by Fröhlich's model and Feynman's solution of it, from the band masses, the Born charges and the vibrations at Γ", "program": "dft", "known_error": "In our tests on six simple semiconductors and halides, the electrons' coupling lay within 20% of the value that follows from measurements in five (listed by Devreese, arXiv:cond-mat/0004497) and was half of it in CuCl (whose measured phonon we took from memory), and holes, edges of d or f bands and compounds of Pb, Bi or Po weren't tested."}, "notes": ["Spin–orbit coupling is left out. Where an edge is made of the levels of Se, other than s levels, it can change that carrier's mass severalfold, and the other values change with the mass.", "Masses are in electron masses, at the polar phonons' energy from each band edge, and α is the Fröhlich coupling. The model leaves out short-range forces, which can trap a carrier whatever its α.", "Here k is in the reciprocal vectors of the cell that is given.", "The remaining notes are on the crystal's structure and ground state.", "r²SCAN puts Cu's and Ag's filled d levels too high, so such a compound's gap is typically 0.6 to 1.1 eV too narrow, and can close."], "caution": "Some of these results are doubtful; see the notes after them.", "structure": {"cell": {"a": 7.428, "c": 20.913}, "sites": [["Ag", "18f", 0.0033, 0.3425, 0.3713], ["Y", "6c", 0, 0, 0.1664], ["Se", "18f", 0.001, 0.6628, 0.4274]], "relaxed_in": "r²SCAN", "starting_structure": "a calculated one from the Alexandria database"}, "values": {"electron_frohlich_coupling": 0.646, "electron_polaron_binding_meV": 14, "electron_polaron_mass_m_e": 0.18, "hole_frohlich_coupling": null, "hole_polaron_binding_meV": null, "hole_polaron_mass_m_e": null, "mean_longitudinal_polar_phonon_meV": 22}, "ground_state": {"method": "r²SCAN", "program": "dft", "energy_above_hull_meV_per_atom": 24, "magnetic_order": "none"}, "notes_on_the_results": {"notes": ["ε∞ is 8.23 and ε₀ is 17.1, and 1/ε∞ − 1/ε₀, as a mean over directions, is 0.0633. The longitudinal polar modes that screen most lie between 13 and 25 meV.", "Electrons, at Γ: the conductivity mass is 0.16, and α uses ⟨√m⟩² = 0.16. Summed over the polar modes, α is 0.65, and with a mean phonon of 22 meV the length √(ħ/2mω) is 32.4 Å. The polaron is bound by 14.4 meV, and its mass is 0.18.", "Holes, at Γ: the conductivity mass is 0.70, and α uses ⟨√m⟩² = 0.62, over 2 bands. Summed over the polar modes, α is 1.24, and with a mean phonon of 22 meV the length √(ħ/2mω) is 16.6 Å. The polaron is bound by 28.1 meV, and its mass is 0.91. With the band's anisotropy, the coupling is taken to add to the polaron's mass as α = 1.38 would in a round band. By direction and band, the masses run from about 0.16 to 1.8 or more, so one mass stands for them only roughly. None of these numbers for the holes counts as a value, since in r²SCAN another valley at a point near k = (0.02, 0.25, 0.01), or a flat stretch of the band, lies within 0.05 eV of their edge, and the model leaves that out.", "With so narrow a calculated gap, ε∞ and a light band's mass can be far off, and the polarons' values with them."]}, "run_times": {"this_property": ["r²SCAN DFPT Γ-point phonons, permittivity and Born charges with their ground state (14 atoms, 81 k-points, further k-points of its own for the field's response): 4.0 min on 16 vCPUs (Intel Xeon).", "r²SCAN single point with band energies (14 atoms, 3×3×3 k-mesh, bands at 77 k-points): 22 s on 16 vCPUs (Intel Xeon).", "Together these used 69 vCPU-minutes."]}}